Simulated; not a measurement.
{"formula": "NaAsTeO6", "space_group": "P-31c", "property": "refractive index and optical absorption", "method": {"name": "r²SCAN by independent particles, moved to HSE06's gap, without excitons, local fields, phonons or spin–orbit coupling", "program": "dft", "known_error": "In our tests on 54 crystals with direct gaps over 1.2 eV, it missed the refractive index measured below the gap by 3% on average, while Abbe numbers were about a quarter too high, and absorption near the edge was often only half the measured."}, "notes": ["If p, d or f levels of Te form a band edge, spin–orbit coupling mixes them, which can brighten a weak or forbidden transition, though not one that parity forbids, and can shrink the spread between polarisations.", "The remaining notes are on the crystal's structure and ground state.", "The gap in r²SCAN is typically 20 to 30% too narrow, by our tests."], "values": {"refractive_index_at_long_wavelengths": 1.79, "electronic_permittivity": 3.19, "refractive_index_at_589_nm": 1.81, "refractive_index_at_589_nm_by_polarisation": {"across c": 1.85, "along c": 1.74}, "birefringence_at_long_wavelengths": 0.097, "birefringence_at_589_nm": 0.104, "abbe_number": 45, "onset_of_direct_absorption_at_1_per_μm_eV": 5.18, "onset_above_band_gap_eV": 0.41, "onset_of_direct_absorption_at_10_per_μm_eV": 5.69, "direct_absorption_at_589_nm_per_μm": 0, "efficiency_of_an_ideal_solar_cell_0.5_μm_thick_by_direct_absorption_percent": 0.0}, "structure": {"cell": {"a": 4.995, "c": 10.331}, "sites": [["Na", "2b", 0, 0, 0], ["As", "2c", "1/3", "2/3", 0.25], ["Te", "2d", "2/3", "1/3", 0.25], ["O", "12i", 0.0134, 0.3827, 0.148]], "relaxed_in": "r²SCAN", "starting_structure": "a calculated one from the Alexandria database"}, "ground_state": {"method": "r²SCAN", "program": "dft", "energy_above_hull_meV_per_atom": 0, "magnetic_order": "none"}, "notes_on_the_results": {"notes": ["Every transition is moved up by 1.20 eV, which makes the least direct gap 4.97 eV, as in HSE06. The band gap in HSE06 is 4.76 eV, and without phonons nothing is absorbed between the two.", "The transition across r²SCAN's least direct gap, at Γ, is forbidden or nearly so: its Kane energy 2|p|²/m is under 0.01 eV. The first transition at that point whose mean Kane energy is 1 eV or more lies 0.33 eV higher.", "Some polarisation reaches 1 per μm at 5.13 eV, and at 5.24 eV all of them do, a spread of 0.11 eV. By axis, it is first reached at 5.24 eV across c and 5.13 eV along c.", "Up to 12 eV, the mean ε₂, smoothed by 0.1 eV, has peaks of 2.4 at 6.6 eV, 2.1 at 7.1 eV, 4.0 at 10.0 eV and 5.6 at 11.2 eV.", "The onsets share the error of HSE06's gap. In our tests on crystals other than halides to which it gave 4 to 6 eV, HSE06 missed 14 measured band gaps by 0.4 eV on average, nearly always too narrow, and 28 edges of absorption by as much, either way."]}, "run_times": {"this_property": ["HSE06 single point with band energies (18 atoms, 32 k-points, bands at 1 k-point): 10 s on 16 vCPUs (AMD EPYC).", "r²SCAN single point with independent-particle optics (18 atoms, 75 k-points, 127 bands, k·p interpolation between the k-points): 41 s on 4 vCPUs (AMD EPYC).", "r²SCAN single point with independent-particle optics (18 atoms, 75 k-points, 1 k-point for the optics, 30 empty bands): 12 s on 4 vCPUs (Intel Xeon).", "Together these used 6.2 vCPU-minutes."]}}